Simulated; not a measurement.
{"formula": "La4CuAg", "space_group": "P4/mmm", "property": "relaxed structure and formation energy", "method": {"name": "r²SCAN", "program": "dft", "known_error": "On alloys and other crystals with few anions or none in our tests, it missed measured formation enthalpies by 0.05 eV per atom and volumes by 1.5% on average. Its competing phases and elements may have used any of our builds. Put on one zero, their energies agreed within 0.13 meV per atom in nine of ten, but about one magnetic run in fifty ended in another state."}, "notes": ["A learned potential took the relaxation's first steps, and DFT finished it. No distortion of lower symmetry was looked for, except any that an order of spins or orbitals brings, so the crystal may be unstable against one.", "The hull is built from a list of measured and predicted phases of these elements, in the same method. Most of those were relaxed by a learned potential and then loosely by DFT, which in a few left the potential's cell as it was.", "In our tests the cohesive energies of 22 transition metals missed by 0.4 eV per atom on average, and a compound carries its elements' errors in proportion.", "The states at the Fermi level are averaged over about 0.1 eV.", "A label such as La1 counts that element's sites, in the structure's order.", "The formation energy is relative to double hcp La, fcc Cu and fcc Ag.", "Our list of phases has no other structure of this formula, so none was compared.", "r²SCAN can give a metal moments that are too large, or that the real one lacks, and can choose the wrong order."], "values": {"formation_energy_eV_per_atom": -0.127, "energy_above_hull_meV_per_atom": 21, "cohesive_energy_eV_per_atom": 3.87, "band_gap_eV": 0.0, "states_at_fermi_level_per_eV_per_atom": 0.98, "unenhanced_sommerfeld_coefficient_mJ_per_K2_per_mol_of_atoms": 2.32, "density_g_per_cm3": 6.65, "volume_Å3_per_atom": 30.25, "magnetic_order": "ferromagnetic", "kind_of_order_is_decided_in_this_method": true, "net_moment_μB_per_formula_unit": 2.54, "dimensions_of_bonding": 3, "is_polar": false, "nearest_neighbours_Å": {"La–Cu": 3.16, "La–Ag": 3.28}, "neighbours": {"La1": "4 Ag at 3.28 Å and 9 La (4 at 3.76, 1 at 3.83 and 4 at 3.85 Å)", "La2": "4 Cu at 3.16 Å and 9 La (1 at 3.43, 4 at 3.76 and 4 at 3.85 Å)", "Cu": "8 La at 3.16 Å [cube]", "Ag": "8 La at 3.28 Å and 4 Ag at 3.76 Å"}, "shortest_distances_of_other_pairs_Å": {"Cu–Cu": 3.76}, "lowest_mixture_of_other_formulas": [{"formula": "La2Ag", "space_group": "Pnma", "share_of_atoms": 0.5, "formation_energy_eV_per_atom": -0.181, "structure_is_by_analogy": true}, {"formula": "La2Cu", "space_group": "Pnma", "share_of_atoms": 0.5, "formation_energy_eV_per_atom": -0.115, "structure_is_by_analogy": true}], "energy_above_that_mixture_meV_per_atom": 21}, "structure": {"cell": {"a": 3.764, "c": 12.813}, "sites": [["La", "2g", 0, 0, 0.3504], ["La", "2h", 0.5, 0.5, 0.1337], ["Cu", "1a", 0, 0, 0], ["Ag", "1d", 0.5, 0.5, 0.5]], "relaxed_in": "r²SCAN", "before_relaxation": {"source": "a calculated one from the Alexandria database", "space_group": "P4/mmm", "cell": {"a": 3.765, "c": 12.714}, "sites": [["La", "2g", 0, 0, 0.3472], ["La", "2h", 0.5, 0.5, 0.1354], ["Cu", "1a", 0, 0, 0], ["Ag", "1d", 0.5, 0.5, 0.5]]}}, "run_times": {"relaxation_and_ground_state": ["The learned potential PET-MAD, first guess at the structure, which DFT may not use (6 atoms): 14 s on 4 vCPUs (AMD EPYC).", "r²SCAN single point, 15 runs: from 8 s (6 atoms, 196 k-points, light settings) to 47 s (12 atoms, 100 k-points, spin-polarised, light settings) on 4 vCPUs (AMD EPYC), summing to 6.5 min.", "r²SCAN single point, 5 runs (12 atoms, spin-polarised): from 26 s (128 k-points, light settings) to 58 s (256 k-points) on 16 vCPUs (AMD EPYC), summing to 2.9 min.", "r²SCAN relaxation, 2 runs (spin-polarised): 13 s (6 atoms, 196 k-points, 5 steps) and 64 s (12 atoms, 256 k-points, 4 steps) on 16 vCPUs (AMD EPYC).", "r²SCAN single point, 3 runs (12 atoms, 100 k-points, spin-polarised, light settings): 72 to 91 s each on 4 vCPUs (AMD EPYC), summing to 4.0 min.", "r²SCAN single point with band energies (6 atoms, 512 k-points, bands at 141 k-points, spin-polarised): 19 s on 16 vCPUs (AMD EPYC).", "Together these used 1.9 vCPU-hours."]}}